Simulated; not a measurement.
{"formula": "Bi3TaO7", "space_group": "P-1", "property": "band gap under pressure", "method": {"name": "r²SCAN, from cells of slightly less and more volume with the shape and atoms relaxed, at 0 K", "program": "dft", "known_error": "In our tests of r²SCAN on nine mostly stiff crystals without moments, the gap's dE/d ln V was on average 1.0 eV from the measured one and its dE/dP 7 meV per GPa, though a soft crystal's error per GPa can be many times that."}, "notes": ["The slopes leave out spin–orbit coupling, which can change them.", "The remaining notes are on the crystal's structure and ground state.", "With spin–orbit coupling a gap in r²SCAN is usually too narrow, so it needn't be nearer the real one than the gap without."], "caution": "Some of these results are doubtful; see the notes after them.", "values": {"gap_slope_with_pressure_meV_per_GPa": -1.3, "gap_slope_with_log_volume_eV": 0.1, "least_direct_gap_slope_with_log_volume_eV": null, "hydrostatic_bulk_modulus_GPa": 78.1}, "structure": {"cell": {"a": 6.668, "b": 6.979, "c": 7.626, "alpha": 73.2, "beta": 88.99, "gamma": 75.71}, "sites": [["Bi", "2i", 0.2596, 0.4903, 0.3798], ["Bi", "2i", 0.267, 0.5361, 0.8718], ["Bi", "2i", 0.4866, 0.0135, 0.7562], ["Ta", "1a", 0, 0, 0], ["Ta", "1b", 0, 0, 0.5], ["O", "2i", 0.0894, 0.9333, 0.7672], ["O", "2i", 0.1055, 0.6987, 0.1249], ["O", "2i", 0.1008, 0.6979, 0.5294], ["O", "2i", 0.2748, 0.0418, 0.4347], ["O", "2i", 0.2743, 0.0522, 0.0319], ["O", "2i", 0.4734, 0.3346, 0.1298], ["O", "2i", 0.4743, 0.3807, 0.689]], "relaxed_in": "r²SCAN", "starting_structure": "a guess, made by putting other elements into another crystal's structure, and relaxing or resizing it with learned potentials"}, "ground_state": {"method": "r²SCAN", "program": "dft", "energy_above_hull_meV_per_atom": 0, "band_gap_eV": 3.01, "band_gap_with_spin_orbit_eV": 2.64, "magnetic_order": "none"}, "notes_on_the_results": {"notes": ["With 2% less and more volume (steps of 0.02 in ln V), and the shape and atoms relaxed, the pressure changes by +1.70 and −1.42 GPa, which is a bulk modulus of 78.1 GPa. Each 1% of volume changes a by 0.36%, b by 0.54% and c by 0.14%, and the angles too.", "The r²SCAN gap changes by −1 meV when squeezed and by +3 meV when stretched, so dE/d ln V is 0.10 eV and dE/dP is −1.3 meV per GPa. The two sides differ, so that slope is rough.", "The least direct gap changes by −48 meV when squeezed and by +29 meV when stretched. Those make no single slope. The squeezed side alone gives a dE/d ln V of 2.39 eV and the stretched side 1.45, and neither counts as a result.", "A slope of under 1 eV in the volume is within the method's error, so even its sign is unsure.", "The remaining notes are on the crystal's structure and ground state.", "Learned potentials relaxed some other structures of this formula and put them higher, and DFT didn't calculate them, so one may still be lower.", "Without spin–orbit coupling, a wide gap in r²SCAN of an oxide of Bi is typically within about 10% of the measured edge of absorption."]}, "run_times": {"this_property": ["r²SCAN relaxation in a fixed cell, 11 runs (22 atoms, 120 k-points): from 28 s (3 steps) to 62 s (7 steps) on 16 vCPUs (AMD EPYC), summing to 7.8 min.", "r²SCAN single point with band energies, 3 runs (22 atoms, 36 k-points): from 13 s to 16 s (both of those: bands at 85 k-points) on 16 vCPUs (AMD EPYC), summing to 42 s.", "Together these used 2.3 vCPU-hours."]}}